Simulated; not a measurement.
{"formula": "Mg2CrWO6", "space_group": "P1", "property": "magnetic ordering temperature, exchange couplings and magnons", "method": {"name": "r²SCAN+U (U = 1 eV on Cr and 3 eV on W) fit to collinear orders' energies, with a classical Monte Carlo", "program": "The DFT code and UppASD 6.0.2", "known_error": "On oxides and fluorides with a U it was mostly too low, and came within a quarter of the measured ordering temperature for 7 of 9 in our first test but only 1 of 11 in a second, where it gave 0.1 to 2 times the measured one, and it was far too high for a ferromagnetic iodide."}, "notes": ["The couplings are from the energies of collinear orders, with the relaxed crystal held. 24 runs were made, in cells of up to 40 atoms. The k-meshes have 30 to 60 points.", "The magnons are from linear spin-wave theory without anisotropy.", "The Curie–Weiss temperature is much rougher than an ordering temperature, and can have the wrong sign where couplings compete.", "A coupling's neighbours are the number of such pairs that an atom of its first site has, on average.", "With a U the couplings and magnons may still be too strong. Classical spins order too low, which can hide that in the temperature.", "The values leave out spin–orbit coupling.", "The remaining notes are on the crystal's structure and ground state.", "The gap in r²SCAN+U may be too narrow, but a U on Mo or W can also open a gap in a crystal that is really a metal.", "The magnetic orders were compared without spin–orbit coupling, which is strong on W, and can change which is lowest.", "r²SCAN+U can choose the wrong magnetic order, or give one to a crystal that really has none.", "With a U, an order of the d orbitals can distort a crystal far more than it really does."], "caution": "Some of these results are doubtful; see the notes after them.", "values": {"neel_temperature_K": 102, "mean_field_temperature_K": 182, "curie_weiss_temperature_K": 14, "model_keeps_the_order": true, "magnon_bandwidth_meV": 103, "fastest_magnon_speed_km_per_s": 12, "slowest_magnon_speed_km_per_s": 3.0, "mean_spins_with_what_they_induce_μB": {"Cr": 3.0, "W": 1.0}, "chief_couplings": [{"pair": "Cr–W", "distance_Å": 3.75, "neighbours": 1, "spins": "parallel", "J_meV": 16.3}, {"pair": "Cr–W", "distance_Å": 3.75, "neighbours": 1, "spins": "opposed", "J_meV": -13.4}, {"pair": "Cr–W", "distance_Å": 3.75, "neighbours": 1, "spins": "parallel", "J_meV": 12.1}, {"pair": "Cr–W", "distance_Å": 3.75, "neighbours": 1, "spins": "opposed", "J_meV": -3.6}, {"pair": "Cr–Cr", "distance_Å": 5.07, "neighbours": 2, "spins": "opposed", "J_meV": -0.9}, {"pair": "Cr–Cr", "distance_Å": 5.42, "neighbours": 2, "spins": "opposed", "J_meV": -0.8}]}, "structure": {"cell": {"a": 5.072, "b": 5.123, "c": 5.424, "alpha": 62.14, "beta": 62.71, "gamma": 60.4}, "sites": [["Mg", "1a", 0, 0, 0], ["Mg", "1a", 0.4967, 0.5067, 0.5056], ["Cr", "1a", 0.7886, 0.8001, 0.623], ["W", "1a", 0.2874, 0.3006, 0.1241], ["O", "1a", 0.0689, 0.4156, 0.8451], ["O", "1a", 0.1731, 0.9177, 0.3384], ["O", "1a", 0.4036, 0.6849, 0.8377], ["O", "1a", 0.5516, 0.1864, 0.3415], ["O", "1a", 0.6727, 0.0846, 0.8344], ["O", "1a", 0.9048, 0.5843, 0.333]], "relaxed_in": "r²SCAN+U (U = 1 eV on Cr and 3 eV on W)", "starting_structure": "a calculated one from the Materials Project"}, "ground_state": {"method": "r²SCAN+U", "program": "dft", "energy_above_hull_meV_per_atom": 82, "magnetic_order": "antiferromagnetic"}, "notes_on_the_results": {"notes": ["They are fitted to E = −Σ J e·e over pairs of unit vectors, so a positive J favours parallel spins. There are 16 couplings, out to 5.4 Å, which take in those of longer bonds. Of the couplings, 10 are too small to tell from none, and taken as none. The fit misses the energies by 0.51 meV per spin, where those energies span 47 meV per spin. With only 7 of the couplings it misses by 0.69, so the others may be standing in for something else, and the results are rough.", "All of one atom's couplings add up to: Cr +48.8, W +45.3 meV. In such a sum each counts as positive where it favours this order. In the model, parallel spins lie 19 meV per spin above this order, with the structure held.", "In the model this order is stable against every small turn, so no spiral, canting or other order lies lower.", "With the same couplings, quantum spins that all had one S would have mean-field and Curie–Weiss temperatures (S + 1)/S times as large as these classical ones. But the model's moments differ in size, and if the real spins do too, no such factor holds.", "The remaining notes are on the crystal's structure and ground state.", "The crystal's relaxation began in space group R3 with 10 atoms in the primitive cell, and didn't keep that symmetry.", "Learned potentials relaxed some other structures of this formula and put them higher, and DFT didn't calculate them, so one may still be lower.", "The lowest calculated mixture of competing phases rests on the fitted energy of W, with which that metal's compounds are usually off by 0.1 eV for each of its atoms, and seldom by over 0.3. Alloys and other metal-rich compounds of W are left out in r²SCAN+U, and one of them might lower the mixture."]}, "run_times": {"this_property": ["r²SCAN+U single point, 24 runs (spin-polarised): from 12 s (20 atoms, 60 k-points) to 54 s (40 atoms, 30 k-points) on 16 vCPUs (AMD EPYC), summing to 12 min.", "UppASD, classical Heisenberg Monte Carlo temperature scan with the model's ground state and spin waves (4 spins and 12 couplings per cell, supercells of some thousands of spins): 27 s on 16 vCPUs (AMD EPYC).", "Together these used 3.4 vCPU-hours."]}}